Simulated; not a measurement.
{"material": "amorphous La₅₈Zr₄₂ oxide", "nominal_atomic_percent": {"La": 21.4, "O": 63.1, "Zr": 15.5}, "how_its_cells_were_made": "The learned potential PET-MAD-S 1.6 cooled 6 melts of about 102 atoms (starting temperature 4000 to 4500 K) at 87 to 99 K/ps, with its pressure corrected to DFT's, to 45% of their starting temperature, and then to 300 K in a few ps. VASP, in r²SCAN+rVV10 without spin, then relaxed each glass's atoms and volume at 0 K. Springs kept the hot anions from pairing. So fast a quench leaves more disorder than a real glass has, and the composition may really crystallise or unmix.", "cell": "Number 3 of 6. One cell's values scatter about the glass's.", "atoms_in_the_cell": {"La": 22, "O": 65, "Zr": 16}, "structure": {"method": "A learned potential's quench, last relaxed in r²SCAN+rVV10 by our DFT code.", "cubic_cell_side_angstrom": 11.793, "positions_angstrom": {"La": [[4.36, 9.16, 8.12], [8.35, 11.69, 1.2], [1.23, 5.51, 1.15], [11.01, 8.51, 2.7], [3.81, 0.75, 6.35], [6.74, 5.75, 9.29], [1.58, 6.53, 9.15], [3.05, 1.71, 1.83], [7.02, 0.37, 8.69], [7.68, 7.87, 2.04], [9.96, 5.84, 7.71], [0.06, 9.03, 6.92], [3.86, 3.46, 9.87], [10.08, 9.14, 10.2], [10.54, 0.73, 7.1], [6.23, 7.15, 5.33], [8.38, 4.27, 4.69], [1.07, 11.38, 4.09], [10.42, 2.79, 9.96], [3.36, 4.27, 4.2], [6.12, 4.61, 1.67], [1.65, 11.42, 9.26]], "O": [[7.22, 9.77, 0.54], [4.93, 4.78, 8.33], [7.36, 5.93, 3.43], [10.78, 10.41, 5.0], [11.18, 6.71, 9.97], [0.37, 1.31, 10.61], [5.31, 4.99, 5.16], [4.91, 2.81, 2.82], [8.05, 0.3, 3.65], [8.15, 7.38, 10.55], [10.9, 4.46, 0.22], [4.22, 8.03, 6.03], [6.02, 7.27, 0.61], [5.45, 10.39, 10.08], [11.33, 10.72, 8.49], [8.15, 8.73, 5.43], [3.28, 8.92, 3.06], [10.09, 5.69, 5.4], [1.43, 1.24, 7.37], [9.04, 4.83, 9.7], [6.2, 10.36, 7.31], [9.11, 1.43, 8.76], [3.94, 1.41, 11.35], [9.9, 1.74, 0.53], [10.29, 10.79, 0.09], [0.54, 8.14, 4.75], [6.98, 0.71, 11.12], [7.72, 2.86, 2.48], [11.35, 1.4, 4.97], [8.36, 5.02, 0.79], [8.67, 11.14, 6.69], [3.49, 3.15, 6.35], [2.36, 6.3, 4.64], [6.09, 8.92, 3.46], [11.15, 3.3, 7.7], [4.91, 7.59, 10.05], [3.61, 11.36, 8.22], [7.48, 4.81, 6.96], [2.98, 11.35, 2.48], [6.69, 2.51, 5.29], [3.92, 5.57, 1.76], [5.84, 0.21, 1.84], [9.77, 8.25, 7.89], [6.7, 7.64, 7.73], [2.22, 1.73, 4.22], [0.38, 6.53, 7.04], [0.47, 1.2, 2.15], [1.65, 10.92, 11.58], [5.35, 4.82, 11.16], [0.92, 4.07, 5.17], [11.75, 6.27, 2.92], [10.06, 7.64, 0.71], [4.43, 9.98, 0.81], [2.19, 10.12, 5.72], [5.45, 2.01, 7.93], [1.87, 8.78, 8.57], [2.67, 5.34, 10.95], [5.11, 0.04, 4.38], [8.01, 9.83, 9.47], [1.95, 4.15, 8.63], [2.38, 7.74, 0.45], [9.03, 9.71, 2.78], [10.37, 3.63, 3.22], [1.71, 3.66, 2.35], [0.62, 10.11, 2.06]], "Zr": [[1.31, 3.19, 7.06], [6.56, 8.77, 10.79], [6.37, 1.5, 3.61], [4.16, 6.58, 0.01], [5.26, 11.7, 11.61], [9.68, 6.03, 11.3], [9.49, 3.45, 1.48], [8.81, 10.51, 4.68], [5.62, 3.72, 6.75], [4.9, 10.4, 2.9], [0.35, 2.67, 3.69], [7.91, 9.23, 7.44], [2.69, 8.29, 4.82], [0.27, 6.06, 4.92], [11.78, 0.24, 0.44], [2.44, 9.65, 1.16]]}}, "density": {"method": "The volume that VASP's r²SCAN+rVV10 gave after the learned potential's quench.", "known_error": "It was 4% from the measured density (root mean square) in 45 oxide glasses and dense films.", "g_per_cm3": 5.62}, "thermal_conductivity": {"method": "Calculated by the harmonic theory of Allen and Feldman, in r²SCAN+rVV10 without spin, by our plane-wave PAW DFT code. That relaxed the cell's atoms again at its volume, to 0.003 eV/Å, and found its force constants by perturbation theory, at 500 eV and Γ. They were interpolated to 4×4×4 wavevectors, with the long-ranged forces of the Born charges. A mode's diffusivity sums its couplings to the others by the heat flux, and we gave that sum's delta function a Gaussian's standard deviation of 0.89 meV, which is four spacings of the lower half of the modes. The modes have Bose–Einstein statistics, and the structure is frozen at every temperature. Anharmonicity, the long free paths of sound waves, any electrons' heat and a film's interfaces are left out.", "known_error": "It usually reads low, and it failed its check on films. For about 55 bulk oxide glasses at room temperature, it gave a median 0.8 of the measured value, and 0.65 to 1.1 for eight in ten. About a quarter of those were measured as diffusivities, which we multiplied by our own heat capacities. For 19 oxide and nitride films the median was 0.8 too, but that range was 0.5 to 1.6, and it predicted the changes between one laboratory's films no better than assuming none. In–Zn and In–Ga–Zn oxides read 0.45 to 0.75, and no oxide of Hf or Zr could be checked. Other temperatures are nearly unchecked, and the cold values can be much lower still, as Si₃N₄'s was at 100 K.", "at_300_k_w_per_m_k": 0.72, "along_x_y_and_z_at_300_k_w_per_m_k": [0.721, 0.717, 0.721], "by_temperature_w_per_m_k": {"100 K": 0.395, "150 K": 0.526, "200 K": 0.617, "250 K": 0.678, "300 K": 0.72, "400 K": 0.769, "500 K": 0.795, "600 K": 0.811}}, "dielectric_response": {"method": "Perturbation theory in r²SCAN+rVV10 by our DFT code, on a shifted 2×2×2 mesh, with the ions' part from the harmonic modes at Γ. One soft mode can dominate that part in a cell.", "known_error": "These weren't themselves checked against measurements. In 356 oxide cells both constants were a median 2% above those of a method in VASP, whose static constant erred by about 25% against measured oxides. That one was 1.6 to 1.8 times too high for five of nine films with much La or Zr, and only 0.4 to 0.6 of the four highest measured constants, those of Nb₂O₅, SrTa₂O₆, LaLuO₃ and a bismuth borate.", "electronic_dielectric_constant": 4.17, "static_dielectric_constant": 24.0, "mean_born_charges_e": {"La": 4.14, "O": -2.6, "Zr": 4.88}}, "run_times": ["r²SCAN+rVV10 relaxation, perturbation theory with a field and Allen–Feldman sums in our DFT code (103 atoms): 544 s on 16 vCPUs (AMD EPYC)."]}